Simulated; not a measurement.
{"formula": "Ba2CoF6", "space_group": "C2/m", "property": "Bader charges", "method": {"name": "r²SCAN+U (U = 2.3 eV on Co), with Bader's analysis of the density", "program": "our DFT code", "known_error": "In our tests on over 100 crystals, our DFT code's and VASP's mean charges of an element differed by 0.01 e in the median, and by about 0.3 e at most, in perchlorates, where our DFT code's match a calculation with all the electrons."}, "notes": ["A Bader charge is not an oxidation state: in a salt it's usually smaller, and in an alloy it also counts how the atoms share the space.", "Our own script averages the atoms' charges, and gives any maximum of the density on a bond between two like atoms of a non-metal or metalloid to those atoms.", "The remaining notes are on the crystal's structure and ground state.", "In our tests on five chlorides and bromides, the gap in r²SCAN with a U was up to 1.5 eV too narrow. We have tested no fluoride, whose gap may be several eV too narrow.", "r²SCAN+U can choose the wrong magnetic order, or give one to a crystal that really has none.", "With a U, an order of the d orbitals can distort a crystal far more than it really does."], "caution": "The crystal's structure or ground state is in some doubt; see the notes after the results.", "structure": {"cell": {"a": 10.126, "b": 5.67, "c": 6.056, "beta": 126.29}, "sites": [["Ba", "4i", 0.247, 0, 0.7452], ["Co", "2a", 0, 0, 0], ["F", "4i", 0.2405, 0, 0.3086], ["F", "8j", 0.0346, 0.2449, 0.7991]], "relaxed_in": "r²SCAN+U (U = 2.3 eV on Co)", "starting_structure": "a calculated one from the Alexandria database"}, "values": {"mean_charges_e": {"Ba": 1.73, "Co": 1.48, "F": -0.82}, "mean_basin_volumes_Å3": {"Ba": 23.3, "Co": 8.4, "F": 14.2}}, "ground_state": {"method": "r²SCAN+U", "program": "our DFT code", "energy_above_hull_meV_per_atom": 62, "magnetic_order": "antiferromagnetic", "kind_of_order_is_decided_in_this_method": false}, "notes_on_the_results": {"notes": ["The remaining notes are on the crystal's structure and ground state.", "The crystal's relaxation began in space group I4/mmm with 9 atoms in the primitive cell, and didn't keep that symmetry.", "Another structure of this formula, one built by analogy with a form of Ba₂CuF₆, in space group Cmce, lies 61 meV per atom below the crystal.", "Another structure of this formula, one from the Materials Project in space group I4/mmm, lies 55 meV per atom below the crystal.", "The magnetic order is undecided, since the lowest states are too close to rank with confidence.", "The gap depends on the order: in r²SCAN+U and on the same k-points, another state, with a net moment of 3.0 μB per formula unit, has a gap that is 0.07 eV narrower."]}, "run_times": {"this_property": ["Our DFT code, r²SCAN+U single point with Bader charges (18 atoms, 150 k-points, spin-polarised): 89 s on 16 vCPUs (Intel Xeon)."]}}